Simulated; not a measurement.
{"capacitor": "A film of polar (Pca2₁) ZrO₂ (001), 8 cation planes thick, at the polar bulk's lattice, between Ir(111) electrodes", "model": "It's a periodic stack at 0 K, which starts as one domain with abrupt, coherent interfaces, though the search may move their outermost anions. One slab of the electrode joins the film's top to the next image's bottom, which shorts the capacitor. The cell's area is 80.0 Å², each plane has 6 of the film's cations, and the electrodes are strained onto it. Unless a change is named, the film starts stoichiometric, with each face ending in half of a plane of O, one for each outermost cation. Polarisation is counted from the cubic fluorite's, with every O kept between its two planes of cations.", "method": "Plane-wave PAW DFT in VASP 6.6.1 at 520 eV, with 3 irreducible k-points, Gaussian smearing of 0.15 eV and no spin. For each face the learned potential PET-MAD proposed structures, from a basin-hopping search of the registry and the outermost atoms' places, at one orientation of the electrode. Where it found several low ones, they were ranked by three DFT steps each, in a film of 6 cation planes whose middle was held as in the bulk. The whole stack's atoms and its third cell vector were then relaxed in r²SCAN+rVV10, with PET-MAD proposing the steps. Every other method is a single point on that structure. A barrier is the distance from the Fermi level to the film's band edge, extrapolated to its outermost cations along the straight line of the electrostatic potential at its middle's atoms, whose slope is the field. In a polar (001) fluorite that line is fitted with a tail from each face, which falls to 31% a plane, so its field is the one that the middle would have without the faces' distortions. r²SCAN+rVV10's edges are those of a crystal that repeats the film's middle, on a Γ-centred mesh and without spin–orbit coupling. Each other method's edges are those, moved by its difference from r²SCAN+rVV10 in the bulk. r²SCAN+rVV10, PBEsol, LDA and RPBE, whose gaps are too small, are each self-consistent in the whole stack, as is TASK, whose gap is wider. The values with HSE06's edges keep r²SCAN+rVV10's potential and Fermi level in the stack. The polarisation is the Berry phase of the crystal that repeats the middle, and the displacement field adds the electrons' response to the film's field, by PBEsol's optical permittivity. A layer's offset is null where it lacks a fifth or more of the bulk's anions. A contact is a pair within 1.2 times the sum of its covalent radii, and isn't a bond where anions lie between two metals.", "known_errors": "These ideal interfaces miss our marks against measured ones, which are rough, oxidised and full of defects. Our 52 barriers with HSE06's edges are a mean of 0.6 eV (28%) off, counting three that we couldn't calculate as wholly wrong, and their changes between electrodes 0.47 eV (94%), with 71% of signs right. In GaN the Fermi level always came out too near the valence band, by up to 1.2 eV. In our own tests, HSE06 in the whole stack differed from its edges alone by a mean of 0.15 eV, and by up to 0.7 (25%). An electrode twice as thick moved two stacks' barriers by up to 0.07 eV (3%), and Quantum ESPRESSO matched VASP's PBEsol barriers to a mean of 0.01 eV (under 1%). The barriers' changes on switching also miss our mark. Eight are a mean of 0.7 eV (130%) from measured ones, which is worse than guessing no change. SrRuO₃'s screening length on BaTiO₃ is 2.1 and 3.4 times two measured ones. An electrode twice as thick moved two stacks' changes by 0.05 eV (14 and 10%). Faces of nearly the same energy can have very different barriers, and the search can miss a lower one. Between HfO₂, Hf₀.₅Zr₀.₅O₂ and ZrO₂ on one electrode, beyond the usual shift between those films, 30% of the barriers differed by over 0.25 eV (14% of their mean), and the worst by 2.5 eV, which can reverse the change on switching. So such a difference may come from the face that was found, and not from the film or electrode.", "numerical_checks": "The relaxation took 5 DFT points, and left a largest force of 0.021 eV/Å. With the faces' tails fitted, r²SCAN+rVV10's voltage across the film, as the top's barrier less the bottom's, is -0.04 V, where a plain line gives -0.30. A single point with spin ended with no moment over 0.05 µB. A finer k-mesh moves PBEsol's barriers by up to 0.002 eV (0.1% of its gap), and the voltage across the film from -0.004 to -0.005 V.", "doubts": ["The electrode is strained by up to 6.2%."], "the_film's_bulk": {"lattice": "stress-free", "atoms_in_its_cell": 12, "that_cell's_r²SCAN+rVV10_edges_A": [5.269, 5.059, 5.081], "angles_deg": [90.0, 90.0, 90.0], "gaps_eV": {"r²SCAN+rVV10": 4.39, "PBEsol": 3.83, "LDA": 3.79, "RPBE": 3.93, "TASK": 5.1, "HSE06": 5.53}, "the_polar_phase's_r²SCAN+rVV10_polarisation_across_the_film_uC_per_cm2": 54.3, "its_PBEsol_optical_permittivity": 5.43}, "the_electrodes": {"crystal": "fcc Ir", "face": "Ir(111)", "r²SCAN+rVV10_bulk_a_b_c_A": [3.847, 3.847, 3.847], "principal_strains_to_fit_the_film_percent": [2.4, -6.2], "atomic_planes": 5, "atoms_in_its_first_plane": {"Ir": 13}}, "on_switching": {"about": "The downward state is the upward one inverted. Each polarity has its own lowest interfaces, so these include any change in their bonding or registry, which a real electrode may not follow. The effective screening length is ε₀ times the barrier's change over the displacement field's, and is negative where that bonding outweighs the imperfect screening.", "either_electrode": {"electron_barrier_with_the_polarisation_pointing_away_less_towards_it_eV": {"r²SCAN+rVV10": 0.04, "PBEsol": 0.0, "LDA": 0.01, "RPBE": -0.01, "TASK": 0.04, "the_methods_agree_in_sign": "too close to tell", "PBEsol_on_a_finer_k-mesh": 0.0}, "r²SCAN+rVV10_effective_screening_length_A": 0.003}}, "polarised_upwards": {"outcome": "It stays polar, with 98% of the bulk's polarisation across its middle.", "between_the_outermost_cation_planes_A": 17.67, "barriers_at_the_bottom_and_top_eV": {"HSE06's edges on r²SCAN+rVV10's line-up": {"for_electrons": [2.92, 2.88], "for_holes": [2.64, 2.68]}, "r²SCAN+rVV10": {"for_electrons": [2.51, 2.47], "for_holes": [1.91, 1.95]}, "PBEsol": {"for_electrons": [2.16, 2.16], "for_holes": [1.7, 1.7]}, "LDA": {"for_electrons": [2.12, 2.11], "for_holes": [1.7, 1.71]}, "RPBE": {"for_electrons": [2.21, 2.22], "for_holes": [1.75, 1.74]}, "TASK": {"for_electrons": [2.92, 2.89], "for_holes": [2.21, 2.24]}, "PBEsol_on_a_finer_k-mesh": {"for_electrons": [2.16, 2.16], "for_holes": [1.7, 1.7]}}, "upward_field_in_the_film_MV_per_cm": {"r²SCAN+rVV10": -0.2, "PBEsol": 0.0, "LDA": 0.0, "RPBE": 0.1, "TASK": -0.2}, "r²SCAN+rVV10_in_the_middle": {"upward_polarisation_of_its_structure_at_no_field_uC_per_cm2": 53.0, "upward_displacement_field_uC_per_cm2": 52.9, "strain_across_the_film_percent": -0.2}, "r²SCAN+rVV10_cation_planes_from_the_bottom": {"height_A": [0.0, 2.53, 5.08, 7.62, 10.16, 12.7, 15.22, 17.67], "cations'_offset_above_their_layer's_anions_A": [null, 0.26, 0.28, 0.28, 0.29, 0.3, 0.31, null], "that_offset_in_the_bulk_A": [0.29, 0.29, 0.29, 0.29, 0.29, 0.29, 0.29, 0.29], "states_at_the_Fermi_level_per_eV_and_cation": [0.045, 0.0021, 0.00016, 1.1e-05, 2.6e-05, 0.00035, 0.0051, 0.068], "cations'_mean_Bader_charge_e": [2.61, 2.68, 2.68, 2.68, 2.68, 2.68, 2.68, 2.48]}, "r²SCAN+rVV10_interfaces": {"bottom": {"outermost_cations_to_the_electrode's_first_plane_A": 3.12, "that_plane's_buckling_A": 0.15, "outermost_non-metals'_heights_beyond_those_cations_A": {"O": [1.08, 1.1, 1.12, 1.14, 1.16, 1.18]}, "contacts_from_the_film_to_the_electrode": [{"pair": "O–Ir", "per_nm2": 7.5, "shortest_and_mean_A": [1.97, 2.01]}, {"pair": "Zr–Ir", "per_nm2": 22.5, "shortest_and_mean_A": [3.12, 3.52]}], "the_film_is_reconstructed_here": "Its atoms under the outermost cations lie up to 0.6 Å from the bulk's sites.", "Bader_charge_of_the_electrode's_nearer_half_e_per_nm2": 1.07, "outermost_non-metals'_mean_Bader_charges_e": {"O": -1.15}, "search": "PET-MAD relaxed 192 structures, and DFT tried 4. In J/m² over the chosen one they had 0.01, 0.00, 0.04, 0.03 in r²SCAN+rVV10, roughly, and -0.02, 0.00, 0.00, 0.03 on PET-MAD."}, "top": {"outermost_cations_to_the_electrode's_first_plane_A": 2.53, "that_plane's_buckling_A": 0.28, "outermost_non-metals'_heights_beyond_those_cations_A": {"O": [0.27, 0.32, 0.34, 0.37, 0.38, 0.41]}, "contacts_from_the_film_to_the_electrode": [{"pair": "O–Ir", "per_nm2": 7.5, "shortest_and_mean_A": [2.14, 2.18]}, {"pair": "Zr–Ir", "per_nm2": 30.0, "shortest_and_mean_A": [2.68, 3.18]}], "Bader_charge_of_the_electrode's_nearer_half_e_per_nm2": -1.9, "outermost_non-metals'_mean_Bader_charges_e": {"O": -1.21}, "search": "PET-MAD relaxed 192 structures, and DFT tried 4. In J/m² over the chosen one they had 0.00, 0.02, 0.00, 0.06 in r²SCAN+rVV10, roughly, and 0.00, 0.00, 0.03, 0.13 on PET-MAD."}}, "r²SCAN+rVV10_structure": {"formula": "O96Zr48Ir65", "cell_A": [[5.269, 5.059, 0.0], [-5.269, 10.118, 0.0], [-1.336, -3.651, 32.263]], "only_these_atoms_are_printed": "those from 0.7 Å inside the outermost cations' planes to 3.7 Å outside", "atoms_x_y_z_A": "Ir 2.58 9.45 -3.22; Ir 2.17 6.60 -3.18; Ir -0.27 5.55 -3.14; Ir -3.92 11.33 -3.13; Ir 0.54 10.97 -3.13; Ir 4.18 5.10 -3.13; Ir -4.34 8.57 -3.10; Ir -2.29 7.01 -3.10; Ir -1.48 12.49 -3.09; Ir 0.22 8.22 -3.09; Ir 1.75 3.96 -3.08; Ir -0.72 2.78 -3.07; Ir -1.87 9.74 -3.07; O 0.94 8.55 -1.18; O -3.96 11.33 -1.16; O -1.12 3.24 -1.14; O -4.39 8.58 -1.12; O -1.79 9.33 -1.10; O 1.60 4.04 -1.08; Zr -2.74 7.71 -0.09; Zr -0.08 4.83 -0.01; Zr -5.23 10.11 0.00; Zr 2.52 7.66 0.00; Zr -0.12 9.95 0.00; Zr 2.37 2.48 0.09; O -1.81 5.93 0.52; O 3.50 5.99 0.63; O 0.87 11.61 0.68; Zr -2.51 5.17 17.61; Zr 0.16 7.56 17.65; Zr 0.07 2.52 17.67; Zr 2.69 5.01 17.67; Zr -2.37 10.09 17.71; Zr 0.24 12.80 17.72; O -2.93 7.15 17.94; O -0.50 5.67 17.99; O 2.08 6.93 18.01; O 4.57 5.68 18.04; O -0.32 10.90 18.05; O -3.42 11.76 18.08; Ir -2.44 7.29 20.08; Ir 4.17 5.41 20.14; Ir 0.36 11.13 20.15; Ir -0.38 5.72 20.15; Ir 2.07 6.93 20.16; Ir 1.67 4.18 20.17; Ir 1.34 1.51 20.20; Ir 2.45 9.60 20.22; Ir 0.02 8.49 20.23; Ir -0.77 3.05 20.24; Ir -1.56 12.83 20.25; Ir -4.41 8.86 20.25; Ir -2.00 9.96 20.36"}}, "run_times": ["r²SCAN+rVV10 relaxation of the film's bulk crystal in VASP (12 atoms): 608 s on 32 vCPUs (AMD EPYC).", "r²SCAN+rVV10, PBEsol, LDA, RPBE, TASK band edges of the film's bulk crystal in VASP (12 atoms): 92 s on 32 vCPUs (AMD EPYC).", "HSE06 band edges of the film's bulk crystal in VASP (12 atoms): 2,387 s on 32 vCPUs (AMD EPYC).", "r²SCAN+rVV10 Berry phases and PBEsol optical permittivity of the film's bulk crystal in VASP (12 atoms): 736 s on 32 vCPUs (AMD EPYC).", "r²SCAN+rVV10 relaxation of an electrode's bulk crystal in VASP (4 atoms): 359 s on 16 vCPUs (AMD EPYC).", "search for an interface's structure with the learned potential PET-MAD, 2 runs (137 atoms): 1,009 to 1,028 s each on 32 vCPUs (AMD EPYC).", "first relaxation of a capacitor with the learned potential PET-MAD, 8 runs (173 to 209 atoms): 17 to 37 s each on 8 vCPUs (AMD EPYC, Intel Xeon).", "r²SCAN+rVV10 relaxation of a capacitor in VASP, with steps from PET-MAD, 8 runs (173 to 209 atoms): 3,145 to 5,529 s each on 32 vCPUs (AMD EPYC, Intel Xeon).", "r²SCAN+rVV10 single point of a capacitor in VASP, with Bader charges by critic2 (209 atoms): 3,623 s on 32 vCPUs (AMD EPYC).", "PBEsol, LDA, RPBE single points of a capacitor in VASP (209 atoms): 3,034 s on 32 vCPUs (Intel Xeon).", "PBEsol single point of a capacitor in VASP (209 atoms): 1,163 s on 32 vCPUs (Intel Xeon).", "r²SCAN+rVV10 single point of a capacitor with spin in VASP (209 atoms): 9,110 s on 32 vCPUs (AMD EPYC).", "TASK single point of a capacitor in VASP (209 atoms): 2,970 s on 32 vCPUs (Intel Xeon).", "r²SCAN+rVV10 band edges and Berry phase of a crystal that repeats the film's middle in VASP (12 atoms): 115 s on 32 vCPUs (AMD EPYC)."]}